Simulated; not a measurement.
{"formula": "CH10AlFN2O6P2", "space_group": "Cmcm", "property": "infrared spectrum", "method": {"name": "r²SCAN+rVV10, from the harmonic vibrations at Γ and the Born charges, with the response to a field in r²SCAN", "program": "dft", "known_error": "In our tests of r²SCAN on 200 measured infrared and Raman lines of 41 crystals, half of the frequencies were within 1.6% and nine in ten within 7%, soft ones worst, but no intensity was compared with a measurement."}, "notes": ["By symmetry, the optical modes are 20Ag + 19B1g + 12B2g + 15B3g, seen in Raman spectra alone; 16B1u + 21B2u + 19B3u, seen in infrared spectra alone; and 13Au, seen in neither.", "Only a few kinds of bond are examined in naming a mode's motion, so it may also stretch others.", "The lines are at their harmonic, transverse frequencies. Stability away from Γ wasn't calculated. Intensities are areas, averaged over directions and for a mole of the formula as it's written. A relative one has the largest as 100, and is null where symmetry forbids the line. Brackets give the direction of the field that is absorbed. Only the main shares of the kinetic energy are given.", "Harmonic stretches of bonds to H lie several per cent above the real ones.", "The remaining notes are on the crystal's structure and ground state.", "The gap in r²SCAN+rVV10 is typically 20 to 30% too narrow, by our tests."], "caution": "Some of these results are doubtful; see the notes after them.", "structure": {"cell": {"a": 16.613, "b": 7.374, "c": 7}, "sites": [["N", "8g", 0.1782, 0.238, 0.25], ["H", "8f", 0, 0.5167, 0.6261], ["H", "8g", 0.1764, 0.3792, 0.25], ["H", "8g", 0.2373, 0.1919, 0.25], ["H", "16h", 0.1477, 0.1944, 0.1301], ["Al", "4a", 0, 0, 0], ["C", "4c", 0, 0.5726, 0.25], ["P", "8g", 0.0885, 0.7166, 0.25], ["O", "8g", 0.1652, 0.6086, 0.25], ["O", "16h", 0.0807, 0.1639, 0.5701], ["F", "4c", 0, 0.0935, 0.25]], "relaxed_in": "r²SCAN+rVV10", "starting_structure": "a measured one from the Crystallography Open Database"}, "values": {"infrared_active_lines": 56, "strongest_line_cm-1": 3118, "its_intensity_km_per_mol": 3181, "total_intensity_km_per_mol": 19887, "highest_polar_longitudinal_frequency_cm-1": 3276, "lines": [{"frequency_cm-1": 93, "symmetry": "B1u (∥ c)", "relative_intensity": 0, "raman_active": false, "kinetic_energy": "O 53%"}, {"frequency_cm-1": 98, "symmetry": "B1g", "relative_intensity": null, "raman_active": true, "kinetic_energy": "O 47%, P 33%", "motion": "shifts PO₃ groups"}, {"frequency_cm-1": 118, "symmetry": "Au", "relative_intensity": null, "raman_active": false, "kinetic_energy": "O 70%, P 19%", "motion": "shifts PO₃ groups"}, {"frequency_cm-1": 132, "symmetry": "B2g", "relative_intensity": null, "raman_active": true, "kinetic_energy": "O 53%, N 21%, P 19%", "motion": "shifts PO₃ groups"}, {"frequency_cm-1": 135, "symmetry": "Au", "relative_intensity": null, "raman_active": false, "kinetic_energy": "N 53%, O 27%", "motion": "shifts NH₄ groups"}, {"frequency_cm-1": 147, "symmetry": "B3g", "relative_intensity": null, "raman_active": true, "kinetic_energy": "N 36%, O 34%, P 19%"}, {"frequency_cm-1": 156, "symmetry": "Ag", "relative_intensity": null, "raman_active": true, "kinetic_energy": "N 57%, O 22%", "motion": "shifts NH₄ groups"}, {"frequency_cm-1": 163, "symmetry": "B2g", "relative_intensity": null, "raman_active": true, "kinetic_energy": "O 50%, N 39%"}, {"frequency_cm-1": 172, "symmetry": "B2u (∥ b)", "relative_intensity": 2, "raman_active": false, "kinetic_energy": "N 54%, O 19%", "motion": "shifts NH₄ groups"}, {"frequency_cm-1": 173, "symmetry": "B3u (∥ a)", "relative_intensity": 0, "raman_active": false, "kinetic_energy": "O 35%, N 19%, F 16%"}, {"frequency_cm-1": 177, "symmetry": "B1g", "relative_intensity": null, "raman_active": true, "kinetic_energy": "N 52%, O 27%", "motion": "shifts NH₄ groups"}, {"frequency_cm-1": 178, "symmetry": "B1u (∥ c)", "relative_intensity": 6, "raman_active": false, "kinetic_energy": "N 47%, O 25%, H 17%", "motion": "shifts NH₄ groups"}, {"frequency_cm-1": 179, "symmetry": "B3g", "relative_intensity": null, "raman_active": true, "kinetic_energy": "O 60%, N 24%"}, {"frequency_cm-1": 202, "symmetry": "B2u (∥ b)", "relative_intensity": 1, "raman_active": false, "kinetic_energy": "N 54%", "motion": "shifts NH₄ groups"}, {"frequency_cm-1": 205, "symmetry": "B1g", "relative_intensity": null, "raman_active": true, "kinetic_energy": "N 53%, O 16%", "motion": "shifts NH₄ groups"}, {"frequency_cm-1": 212, "symmetry": "B3u (∥ a)", "relative_intensity": 0, "raman_active": false, "kinetic_energy": "N 49%", "motion": "shifts NH₄ groups"}, {"frequency_cm-1": 220, "symmetry": "Ag", "relative_intensity": null, "raman_active": true, "kinetic_energy": "N 63%, H 16%", "motion": "shifts NH₄ groups"}, {"frequency_cm-1": 225, "symmetry": "B2g", "relative_intensity": null, "raman_active": true, "kinetic_energy": "O 92%", "motion": "turns PO₃ groups"}, {"frequency_cm-1": 227, "symmetry": "B1u (∥ c)", "relative_intensity": 0, "raman_active": false, "kinetic_energy": "O 28%, H 24%, C 19%"}, {"frequency_cm-1": 229, "symmetry": "Ag", "relative_intensity": null, "raman_active": true, "kinetic_energy": "O 32%, P 26%, N 20%"}, {"frequency_cm-1": 239, "symmetry": "B1g", "relative_intensity": null, "raman_active": true, "kinetic_energy": "F 69%"}, {"frequency_cm-1": 244, "symmetry": "B3u (∥ a)", "relative_intensity": 11, "raman_active": false, "kinetic_energy": "N 58%, H 16%", "motion": "shifts NH₄ groups"}, {"frequency_cm-1": 247, "symmetry": "Au", "relative_intensity": null, "raman_active": false, "kinetic_energy": "O 83%", "motion": "turns PO₃ groups"}, {"frequency_cm-1": 265, "symmetry": "B2u (∥ b)", "relative_intensity": 0, "raman_active": false, "kinetic_energy": "F 51%, N 18%"}, {"frequency_cm-1": 268, "symmetry": "B3g", "relative_intensity": null, "raman_active": true, "kinetic_energy": "O 78%", "motion": "turns PO₃ groups"}, {"frequency_cm-1": 284, "symmetry": "Au", "relative_intensity": null, "raman_active": false, "kinetic_energy": "O 58%"}, {"frequency_cm-1": 284, "symmetry": "B3u (∥ a)", "relative_intensity": 0, "raman_active": false, "kinetic_energy": "O 48%, F 35%"}, {"frequency_cm-1": 286, "symmetry": "B1g", "relative_intensity": null, "raman_active": true, "kinetic_energy": "O 49%, N 24%, P 16%"}, {"frequency_cm-1": 294, "symmetry": "B2g", "relative_intensity": null, "raman_active": true, "kinetic_energy": "O 63%, P 17%", "motion": "turns PO₃ groups"}, {"frequency_cm-1": 305, "symmetry": "Ag", "relative_intensity": null, "raman_active": true, "kinetic_energy": "F 79%"}, {"frequency_cm-1": 312, "symmetry": "B1u (∥ c)", "relative_intensity": 6, "raman_active": false, "kinetic_energy": "Al 52%, O 37%"}, {"frequency_cm-1": 313, "symmetry": "B1g", "relative_intensity": null, "raman_active": true, "kinetic_energy": "O 55%, F 15%"}, {"frequency_cm-1": 331, "symmetry": "B3g", "relative_intensity": null, "raman_active": true, "kinetic_energy": "O 56%, C 18%", "motion": "turns PO₃ groups"}, {"frequency_cm-1": 332, "symmetry": "B2u (∥ b)", "relative_intensity": 3, "raman_active": false, "kinetic_energy": "O 73%"}, {"frequency_cm-1": 341, "symmetry": "B3u (∥ a)", "relative_intensity": 2, "raman_active": false, "kinetic_energy": "O 41%, P 27%, F 16%"}, {"frequency_cm-1": 341, "symmetry": "Ag", "relative_intensity": null, "raman_active": true, "kinetic_energy": "O 75%", "motion": "turns PO₃ groups"}, {"frequency_cm-1": 344, "symmetry": "B1u (∥ c)", "relative_intensity": 1, "raman_active": false, "kinetic_energy": "O 41%, H 28%, Al 18%"}, {"frequency_cm-1": 362, "symmetry": "B2u (∥ b)", "relative_intensity": 3, "raman_active": false, "kinetic_energy": "O 48%, P 27%", "motion": "shifts PO₃ groups"}, {"frequency_cm-1": 367, "symmetry": "Au", "relative_intensity": null, "raman_active": false, "kinetic_energy": "Al 40%, O 38%"}, {"frequency_cm-1": 384, "symmetry": "Ag", "relative_intensity": null, "raman_active": true, "kinetic_energy": "O 52%, P 42%", "motion": "shifts PO₃ groups"}, {"frequency_cm-1": 406, "symmetry": "B1u (∥ c)", "relative_intensity": 10, "raman_active": false, "kinetic_energy": "O 44%, Al 44%"}, {"frequency_cm-1": 422, "symmetry": "B3g", "relative_intensity": null, "raman_active": true, "kinetic_energy": "F 74%"}, {"frequency_cm-1": 434, "symmetry": "B2g", "relative_intensity": null, "raman_active": true, "kinetic_energy": "H 89%", "motion": "turns NH₄ groups"}, {"frequency_cm-1": 437, "symmetry": "B1u (∥ c)", "relative_intensity": 2, "raman_active": false, "kinetic_energy": "H 97%", "motion": "turns NH₄ groups"}, {"frequency_cm-1": 439, "symmetry": "B3u (∥ a)", "relative_intensity": 0, "raman_active": false, "kinetic_energy": "Al 36%, O 32%, P 16%"}, {"frequency_cm-1": 449, "symmetry": "B3g", "relative_intensity": null, "raman_active": true, "kinetic_energy": "H 87%", "motion": "turns NH₄ groups"}, {"frequency_cm-1": 456, "symmetry": "Au", "relative_intensity": null, "raman_active": false, "kinetic_energy": "H 94%", "motion": "turns NH₄ groups"}, {"frequency_cm-1": 468, "symmetry": "B2u (∥ b)", "relative_intensity": 0, "raman_active": false, "kinetic_energy": "O 34%, Al 31%, F 20%"}, {"frequency_cm-1": 469, "symmetry": "B1u (∥ c)", "relative_intensity": 6, "raman_active": false, "kinetic_energy": "F 65%, H 17%"}, {"frequency_cm-1": 471, "symmetry": "B2g", "relative_intensity": null, "raman_active": true, "kinetic_energy": "H 97%", "motion": "turns NH₄ groups"}, {"frequency_cm-1": 472, "symmetry": "B3g", "relative_intensity": null, "raman_active": true, "kinetic_energy": "H 95%", "motion": "turns NH₄ groups"}, {"frequency_cm-1": 487, "symmetry": "Au", "relative_intensity": null, "raman_active": false, "kinetic_energy": "H 94%", "motion": "turns NH₄ groups"}, {"frequency_cm-1": 488, "symmetry": "B1u (∥ c)", "relative_intensity": 3, "raman_active": false, "kinetic_energy": "H 77%", "motion": "turns NH₄ groups"}, {"frequency_cm-1": 497, "symmetry": "B1g", "relative_intensity": null, "raman_active": true, "kinetic_energy": "H 37%, O 36%, P 18%"}, {"frequency_cm-1": 498, "symmetry": "B3g", "relative_intensity": null, "raman_active": true, "kinetic_energy": "H 55%, C 24%, O 15%"}, {"frequency_cm-1": 504, "symmetry": "Ag", "relative_intensity": null, "raman_active": true, "kinetic_energy": "O 66%", "motion": "bends PO₃ groups"}, {"frequency_cm-1": 506, "symmetry": "B2u (∥ b)", "relative_intensity": 21, "raman_active": false, "kinetic_energy": "Al 62%, O 17%", "motion": "stretches Al–O"}, {"frequency_cm-1": 510, "symmetry": "B3u (∥ a)", "relative_intensity": 0, "raman_active": false, "kinetic_energy": "O 68%", "motion": "bends PO₃ groups"}, {"frequency_cm-1": 523, "symmetry": "B3u (∥ a)", "relative_intensity": 0, "raman_active": false, "kinetic_energy": "H 80%", "motion": "turns NH₄ groups"}, {"frequency_cm-1": 526, "symmetry": "B1g", "relative_intensity": null, "raman_active": true, "kinetic_energy": "H 58%, O 33%", "motion": "turns NH₄ groups"}, {"frequency_cm-1": 541, "symmetry": "B2u (∥ b)", "relative_intensity": 3, "raman_active": false, "kinetic_energy": "H 58%, Al 17%, O 16%", "motion": "turns NH₄ groups"}, {"frequency_cm-1": 542, "symmetry": "Ag", "relative_intensity": null, "raman_active": true, "kinetic_energy": "H 94%", "motion": "turns NH₄ groups"}, {"frequency_cm-1": 548, "symmetry": "B2g", "relative_intensity": null, "raman_active": true, "kinetic_energy": "O 68%, P 17%", "motion": "bends PO₃ groups"}, {"frequency_cm-1": 548, "symmetry": "B2u (∥ b)", "relative_intensity": 0, "raman_active": false, "kinetic_energy": "Al 42%, H 30%, O 15%"}, {"frequency_cm-1": 557, "symmetry": "B1g", "relative_intensity": null, "raman_active": true, "kinetic_energy": "O 72%", "motion": "bends PO₃ groups"}, {"frequency_cm-1": 579, "symmetry": "B3g", "relative_intensity": null, "raman_active": true, "kinetic_energy": "O 67%, P 16%", "motion": "bends PO₃ groups"}, {"frequency_cm-1": 603, "symmetry": "B3u (∥ a)", "relative_intensity": 17, "raman_active": false, "kinetic_energy": "O 42%, Al 28%, C 17%", "motion": "stretches Al–O"}, {"frequency_cm-1": 607, "symmetry": "B1u (∥ c)", "relative_intensity": 0, "raman_active": false, "kinetic_energy": "O 54%, Al 24%", "motion": "stretches Al–O"}, {"frequency_cm-1": 615, "symmetry": "Au", "relative_intensity": null, "raman_active": false, "kinetic_energy": "O 52%, Al 29%", "motion": "bends PO₃ groups"}, {"frequency_cm-1": 645, "symmetry": "B2u (∥ b)", "relative_intensity": 0, "raman_active": false, "kinetic_energy": "O 66%, P 17%", "motion": "bends PO₃ groups"}, {"frequency_cm-1": 650, "symmetry": "Ag", "relative_intensity": null, "raman_active": true, "kinetic_energy": "O 72%, P 16%", "motion": "bends PO₃ groups"}, {"frequency_cm-1": 742, "symmetry": "B1g", "relative_intensity": null, "raman_active": true, "kinetic_energy": "C 33%, P 32%, H 30%", "motion": "stretches C–P"}, {"frequency_cm-1": 769, "symmetry": "B3u (∥ a)", "relative_intensity": 13, "raman_active": false, "kinetic_energy": "C 32%, P 32%, H 25%", "motion": "stretches C–P"}, {"frequency_cm-1": 770, "symmetry": "B3g", "relative_intensity": null, "raman_active": true, "kinetic_energy": "H 45%, C 39%", "motion": "turns CH₂ groups"}, {"frequency_cm-1": 774, "symmetry": "Ag", "relative_intensity": null, "raman_active": true, "kinetic_energy": "C 45%, P 29%, O 19%", "motion": "stretches C–P"}, {"frequency_cm-1": 776, "symmetry": "B2u (∥ b)", "relative_intensity": 0, "raman_active": false, "kinetic_energy": "C 44%, P 29%, O 16%", "motion": "stretches C–P"}, {"frequency_cm-1": 788, "symmetry": "B1u (∥ c)", "relative_intensity": 0, "raman_active": false, "kinetic_energy": "C 41%, H 37%"}, {"frequency_cm-1": 958, "symmetry": "B1g", "relative_intensity": null, "raman_active": true, "kinetic_energy": "O 89%", "motion": "stretches P–O symmetrically"}, {"frequency_cm-1": 968, "symmetry": "B2g", "relative_intensity": null, "raman_active": true, "kinetic_energy": "H 67%, O 29%", "motion": "turns CH₂ groups"}, {"frequency_cm-1": 989, "symmetry": "B3u (∥ a)", "relative_intensity": 2, "raman_active": false, "kinetic_energy": "O 90%", "motion": "stretches P–O symmetrically"}, {"frequency_cm-1": 1014, "symmetry": "B2u (∥ b)", "relative_intensity": 19, "raman_active": false, "kinetic_energy": "O 80%, P 18%", "motion": "stretches P–O symmetrically"}, {"frequency_cm-1": 1014, "symmetry": "Au", "relative_intensity": null, "raman_active": false, "kinetic_energy": "H 53%, O 40%"}, {"frequency_cm-1": 1021, "symmetry": "B2g", "relative_intensity": null, "raman_active": true, "kinetic_energy": "P 38%, O 34%, H 28%", "motion": "stretches P–O antisymmetrically"}, {"frequency_cm-1": 1033, "symmetry": "B1u (∥ c)", "relative_intensity": 51, "raman_active": false, "kinetic_energy": "O 57%, P 42%", "motion": "stretches P–O antisymmetrically"}, {"frequency_cm-1": 1052, "symmetry": "Ag", "relative_intensity": null, "raman_active": true, "kinetic_energy": "O 80%, P 18%", "motion": "stretches P–O symmetrically"}, {"frequency_cm-1": 1088, "symmetry": "B1g", "relative_intensity": null, "raman_active": true, "kinetic_energy": "H 44%, C 28%, O 21%", "motion": "turns CH₂ groups"}, {"frequency_cm-1": 1092, "symmetry": "Au", "relative_intensity": null, "raman_active": false, "kinetic_energy": "H 41%, P 31%, O 27%", "motion": "stretches P–O antisymmetrically"}, {"frequency_cm-1": 1102, "symmetry": "B3g", "relative_intensity": null, "raman_active": true, "kinetic_energy": "O 62%, P 37%", "motion": "stretches P–O antisymmetrically"}, {"frequency_cm-1": 1111, "symmetry": "B3u (∥ a)", "relative_intensity": 2, "raman_active": false, "kinetic_energy": "H 42%, O 26%, C 22%", "motion": "turns CH₂ groups"}, {"frequency_cm-1": 1146, "symmetry": "B1g", "relative_intensity": null, "raman_active": true, "kinetic_energy": "O 39%, P 36%", "motion": "stretches P–O antisymmetrically"}, {"frequency_cm-1": 1165, "symmetry": "B3u (∥ a)", "relative_intensity": 31, "raman_active": false, "kinetic_energy": "O 34%, P 34%, H 21%", "motion": "stretches P–O antisymmetrically"}, {"frequency_cm-1": 1166, "symmetry": "B2u (∥ b)", "relative_intensity": 18, "raman_active": false, "kinetic_energy": "O 56%, P 43%", "motion": "stretches P–O antisymmetrically"}, {"frequency_cm-1": 1184, "symmetry": "Ag", "relative_intensity": null, "raman_active": true, "kinetic_energy": "O 55%, P 44%", "motion": "stretches P–O antisymmetrically"}, {"frequency_cm-1": 1374, "symmetry": "B2u (∥ b)", "relative_intensity": 0, "raman_active": false, "kinetic_energy": "H 90%", "motion": "bends CH₂ groups"}, {"frequency_cm-1": 1446, "symmetry": "Ag", "relative_intensity": null, "raman_active": true, "kinetic_energy": "H 91%", "motion": "bends CH₂ groups"}, {"frequency_cm-1": 1466, "symmetry": "Ag", "relative_intensity": null, "raman_active": true, "kinetic_energy": "H 89%", "motion": "bends NH₄ groups"}, {"frequency_cm-1": 1468, "symmetry": "B2u (∥ b)", "relative_intensity": 6, "raman_active": false, "kinetic_energy": "H 88%", "motion": "bends NH₄ groups"}, {"frequency_cm-1": 1472, "symmetry": "B3u (∥ a)", "relative_intensity": 0, "raman_active": false, "kinetic_energy": "H 89%", "motion": "bends NH₄ groups"}, {"frequency_cm-1": 1475, "symmetry": "B1g", "relative_intensity": null, "raman_active": true, "kinetic_energy": "H 88%", "motion": "bends NH₄ groups"}, {"frequency_cm-1": 1487, "symmetry": "Au", "relative_intensity": null, "raman_active": false, "kinetic_energy": "H 88%", "motion": "bends NH₄ groups"}, {"frequency_cm-1": 1488, "symmetry": "B1u (∥ c)", "relative_intensity": 6, "raman_active": false, "kinetic_energy": "H 88%", "motion": "bends NH₄ groups"}, {"frequency_cm-1": 1504, "symmetry": "B2g", "relative_intensity": null, "raman_active": true, "kinetic_energy": "H 88%", "motion": "bends NH₄ groups"}, {"frequency_cm-1": 1519, "symmetry": "B3g", "relative_intensity": null, "raman_active": true, "kinetic_energy": "H 88%", "motion": "bends NH₄ groups"}, {"frequency_cm-1": 1527, "symmetry": "B3u (∥ a)", "relative_intensity": 7, "raman_active": false, "kinetic_energy": "H 89%", "motion": "bends NH₄ groups"}, {"frequency_cm-1": 1528, "symmetry": "B2u (∥ b)", "relative_intensity": 0, "raman_active": false, "kinetic_energy": "H 88%", "motion": "bends NH₄ groups"}, {"frequency_cm-1": 1534, "symmetry": "B1g", "relative_intensity": null, "raman_active": true, "kinetic_energy": "H 89%", "motion": "bends NH₄ groups"}, {"frequency_cm-1": 1542, "symmetry": "Ag", "relative_intensity": null, "raman_active": true, "kinetic_energy": "H 89%", "motion": "bends NH₄ groups"}, {"frequency_cm-1": 1736, "symmetry": "B1u (∥ c)", "relative_intensity": 2, "raman_active": false, "kinetic_energy": "H 100%", "motion": "bends NH₄ groups"}, {"frequency_cm-1": 1739, "symmetry": "B2g", "relative_intensity": null, "raman_active": true, "kinetic_energy": "H 100%", "motion": "bends NH₄ groups"}, {"frequency_cm-1": 1743, "symmetry": "B3g", "relative_intensity": null, "raman_active": true, "kinetic_energy": "H 100%", "motion": "bends NH₄ groups"}, {"frequency_cm-1": 1751, "symmetry": "Au", "relative_intensity": null, "raman_active": false, "kinetic_energy": "H 100%", "motion": "bends NH₄ groups"}, {"frequency_cm-1": 1756, "symmetry": "Ag", "relative_intensity": null, "raman_active": true, "kinetic_energy": "H 100%", "motion": "bends NH₄ groups"}, {"frequency_cm-1": 1759, "symmetry": "B2u (∥ b)", "relative_intensity": 2, "raman_active": false, "kinetic_energy": "H 100%", "motion": "bends NH₄ groups"}, {"frequency_cm-1": 1766, "symmetry": "B1g", "relative_intensity": null, "raman_active": true, "kinetic_energy": "H 100%", "motion": "bends NH₄ groups"}, {"frequency_cm-1": 1778, "symmetry": "B3u (∥ a)", "relative_intensity": 0, "raman_active": false, "kinetic_energy": "H 100%", "motion": "bends NH₄ groups"}, {"frequency_cm-1": 3020, "symmetry": "Ag", "relative_intensity": null, "raman_active": true, "kinetic_energy": "H 91%", "motion": "stretches N–H antisymmetrically"}, {"frequency_cm-1": 3021, "symmetry": "B2u (∥ b)", "relative_intensity": 97, "raman_active": false, "kinetic_energy": "H 91%", "motion": "stretches N–H antisymmetrically"}, {"frequency_cm-1": 3038, "symmetry": "B3u (∥ a)", "relative_intensity": 3, "raman_active": false, "kinetic_energy": "H 94%", "motion": "stretches N–H"}, {"frequency_cm-1": 3049, "symmetry": "B1g", "relative_intensity": null, "raman_active": true, "kinetic_energy": "H 95%", "motion": "stretches N–H"}, {"frequency_cm-1": 3092, "symmetry": "Ag", "relative_intensity": null, "raman_active": true, "kinetic_energy": "H 95%", "motion": "stretches N–H"}, {"frequency_cm-1": 3095, "symmetry": "B2u (∥ b)", "relative_intensity": 0, "raman_active": false, "kinetic_energy": "H 95%", "motion": "stretches C–H symmetrically"}, {"frequency_cm-1": 3100, "symmetry": "B1g", "relative_intensity": null, "raman_active": true, "kinetic_energy": "H 91%", "motion": "stretches N–H antisymmetrically"}, {"frequency_cm-1": 3101, "symmetry": "B2u (∥ b)", "relative_intensity": 3, "raman_active": false, "kinetic_energy": "H 96%", "motion": "stretches N–H"}, {"frequency_cm-1": 3103, "symmetry": "Ag", "relative_intensity": null, "raman_active": true, "kinetic_energy": "H 95%", "motion": "stretches C–H symmetrically"}, {"frequency_cm-1": 3118, "symmetry": "B3u (∥ a)", "relative_intensity": 100, "raman_active": false, "kinetic_energy": "H 92%", "motion": "stretches N–H antisymmetrically"}, {"frequency_cm-1": 3140, "symmetry": "B1u (∥ c)", "relative_intensity": 0, "raman_active": false, "kinetic_energy": "H 91%", "motion": "stretches C–H antisymmetrically"}, {"frequency_cm-1": 3146, "symmetry": "B3g", "relative_intensity": null, "raman_active": true, "kinetic_energy": "H 91%", "motion": "stretches C–H antisymmetrically"}, {"frequency_cm-1": 3219, "symmetry": "B1g", "relative_intensity": null, "raman_active": true, "kinetic_energy": "H 96%", "motion": "stretches N–H"}, {"frequency_cm-1": 3220, "symmetry": "B3u (∥ a)", "relative_intensity": 63, "raman_active": false, "kinetic_energy": "H 95%", "motion": "stretches N–H"}, {"frequency_cm-1": 3226, "symmetry": "B2g", "relative_intensity": null, "raman_active": true, "kinetic_energy": "H 91%", "motion": "stretches N–H antisymmetrically"}, {"frequency_cm-1": 3228, "symmetry": "B1u (∥ c)", "relative_intensity": 95, "raman_active": false, "kinetic_energy": "H 91%", "motion": "stretches N–H antisymmetrically"}, {"frequency_cm-1": 3231, "symmetry": "Ag", "relative_intensity": null, "raman_active": true, "kinetic_energy": "H 95%", "motion": "stretches N–H"}, {"frequency_cm-1": 3231, "symmetry": "Au", "relative_intensity": null, "raman_active": false, "kinetic_energy": "H 91%", "motion": "stretches N–H antisymmetrically"}, {"frequency_cm-1": 3235, "symmetry": "B3g", "relative_intensity": null, "raman_active": true, "kinetic_energy": "H 91%", "motion": "stretches N–H antisymmetrically"}, {"frequency_cm-1": 3237, "symmetry": "B2u (∥ b)", "relative_intensity": 5, "raman_active": false, "kinetic_energy": "H 94%", "motion": "stretches N–H"}]}, "ground_state": {"method": "r²SCAN+rVV10", "program": "dft", "energy_above_hull_meV_per_atom": 0, "magnetic_order": "none"}, "notes_on_the_results": {"notes": ["The second strongest line, at 3021 cm⁻¹, is 97% as strong as the strongest, so a small error could make them change places.", "The Born charges, as means over directions and each element's atoms, are −0.87 for N, 0.47 for H, 3.02 for Al, −0.79 for C, 2.93 for P, −1.64 for O and −1.13 for F. A line's dipole needn't follow from the mean Born charges, since their principal values run from 0.00 to 1.49 for H, from 2.50 to 3.86 for Al, from −1.15 to −0.56 for C, from −2.51 to −0.93 for O and from −1.60 to −0.72 for F."]}, "run_times": {"this_property": ["r²SCAN+rVV10 finite-difference Γ-point phonons with their ground state (46 atoms, 24 k-points): 4.7 min on 16 vCPUs (Intel Xeon).", "r²SCAN DFPT permittivity and Born charges with their ground state (46 atoms, 24 k-points, further k-points of its own for the field's response): 17 s on 16 vCPUs (AMD EPYC).", "Together these used 80 vCPU-minutes."]}}